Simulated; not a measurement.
{"formula": "Cs3Rb2PuO6", "space_group": "C2/m", "property": "band gap", "method": {"name": "HSE06, without phonons or spin–orbit coupling", "program": "dft", "known_error": "We have no test on such magnets, and in our tests on four magnetic dioxides of actinides HSE06 missed the measured gap by 0.3 eV on average."}, "notes": ["The least direct gap is taken within one spin.", "Spin–orbit coupling, which is left out, splits a partly filled f shell, and may change this gap markedly.", "Coordinates of k are in the reciprocal axes of the conventional cell.", "The remaining notes are on the crystal's structure and ground state.", "A partly filled 5f shell has several states in r²SCAN, and a calculation can end in one that is up to 0.1 eV per atom above the lowest, with another gap and another ranking of the magnetic orders.", "r²SCAN puts the filled 5f levels of plutonium too high and the empty ones too low, so the real gap may be much wider than r²SCAN's, as it was by 1.5 to 2 eV in our tests of three dioxides.", "r²SCAN can choose the wrong magnetic order, or give one to a crystal that really has none."], "caution": "The crystal's structure or ground state is in some doubt; see the notes after the results.", "values": {"band_gap_eV": 3.41, "gap_type": "indirect", "valence_top_at": "zone-boundary point k = (0.5, 0.5, −0.5)", "conduction_bottom_at": "zone-boundary point k = (0, 0, 0.5)", "least_direct_gap_eV": 3.47, "least_direct_gap_at": "zone-boundary point k = (0, 1, 0)", "band_gap_with_spin_orbit_eV": null}, "structure": {"cell": {"a": 6.857, "b": 11.822, "c": 6.869, "beta": 108.78}, "sites": [["Cs", "2a", 0, 0, 0], ["Cs", "4g", 0, 0.3293, 0], ["Rb", "4h", 0, 0.1661, 0.5], ["Pu", "2d", 0, 0.5, 0.5], ["O", "4i", 0.3223, 0, 0.6873], ["O", "8j", 0.1801, 0.3798, 0.6781]], "relaxed_in": "r²SCAN", "starting_structure": "a calculated one from the Alexandria database"}, "ground_state": {"method": "r²SCAN", "program": "dft", "energy_above_hull_meV_per_atom": 0, "band_gap_eV": 2.29, "band_gap_with_spin_orbit_eV": 1.75, "magnetic_order": "ferromagnetic", "kind_of_order_is_decided_in_this_method": false}, "notes_on_the_results": {"notes": ["Both edges belong to the majority spin.", "HSE06 with spin–orbit coupling isn't set up here for magnets. The change that the coupling makes in r²SCAN would leave a gap of 2.88 eV, but what it does to this partly filled shell there needn't hold in HSE06.", "The remaining notes are on the crystal's structure and ground state.", "The ground state's moments on plutonium are the spins alone, without the orbital moments that spin–orbit coupling brings. The real moments on plutonium, and their order, may be quite different, or they may vanish.", "The magnetic order is undecided, since the lowest states are too close to rank with confidence."]}, "run_times": {"this_property": ["HSE06 single point with band energies, 2 runs (12 atoms, 3×3×3 k-mesh, bands at 5 k-points, spin-polarised): 2.6 to 3.6 min each on 16 vCPUs (Intel Xeon).", "PBEsol+U single point, 2 runs (12 atoms, 12 k-points, spin-polarised): 9 to 12 s each on 4 vCPUs (Intel Xeon).", "PBEsol+U search for the lowest filling of the orbitals (12 atoms, 12 k-points, spin-polarised, light settings): 69 s on 4 vCPUs (Intel Xeon).", "Together these used 1.8 vCPU-hours."]}}